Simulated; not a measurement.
{"formula": "C26H24CdF2N8O10", "space_group": "P-1", "property": "electric field gradients and quadrupole couplings", "method": {"name": "r²SCAN+rVV10", "program": "dft", "known_error": "In our tests on 74 crystals, 83 quadrupole couplings of various elements lay typically 10% from the measured ones, and within 25% four times in five, though small ones can be far off."}, "notes": ["The gradients are for atoms at rest. Vzz is the tensor's principal value of largest size. A coupling is the size of eQVzz/h, for the isotope's tabulated quadrupole moment Q (Stone, IAEA, INDC(NDS)-0833, 2021). A site's number counts its element's sites in the structure's order.", "Our tests had no ²H, and no ¹⁴N in a molecule. Where water or a CH₃, NH₃ or NH₄ group turns, a measured coupling is an average, and can be far smaller.", "The remaining notes are on the crystal's structure and ground state.", "In a crystal of molecules, the gap in r²SCAN+rVV10 was typically 35 to 45% narrower than by G₀W₀ in our tests."], "caution": "Some of these results are doubtful; see the notes after them.", "values": {"sites": {"Cd": {"Vzz_1e21_V_per_m2": -10.0, "asymmetry": 0.56}, "C1": {"Vzz_1e21_V_per_m2": -2.88, "asymmetry": 0.56}, "C2": {"Vzz_1e21_V_per_m2": 2.73, "asymmetry": 0.84}, "C3": {"Vzz_1e21_V_per_m2": -2.26, "asymmetry": 0.24}, "C4": {"Vzz_1e21_V_per_m2": 1.9, "asymmetry": 0.88}, "C5": {"Vzz_1e21_V_per_m2": 2.8, "asymmetry": 0.28}, "C6": {"Vzz_1e21_V_per_m2": -2.66, "asymmetry": 0.17}, "C7": {"Vzz_1e21_V_per_m2": 4.62, "asymmetry": 0.24}, "C8": {"Vzz_1e21_V_per_m2": 2.15, "asymmetry": 0.37}, "C9": {"Vzz_1e21_V_per_m2": 2.79, "asymmetry": 0.07}, "C10": {"Vzz_1e21_V_per_m2": 3.67, "asymmetry": 0.13}, "C11": {"Vzz_1e21_V_per_m2": 2.67, "asymmetry": 0.08}, "C12": {"Vzz_1e21_V_per_m2": -3.21, "asymmetry": 0.58}, "C13": {"Vzz_1e21_V_per_m2": 4.07, "asymmetry": 0.16}, "O1": {"Vzz_1e21_V_per_m2": -12.6, "asymmetry": 0.66, "isotope": "17O", "quadrupole_coupling_size_MHz": 7.82, "highest_NQR_line_MHz": 2.19}, "O2": {"Vzz_1e21_V_per_m2": -13.3, "asymmetry": 0.52, "isotope": "17O", "quadrupole_coupling_size_MHz": 8.22, "highest_NQR_line_MHz": 2.35}, "O3": {"Vzz_1e21_V_per_m2": -13.0, "asymmetry": 0.64, "isotope": "17O", "quadrupole_coupling_size_MHz": 8.08, "highest_NQR_line_MHz": 2.27}, "O4": {"Vzz_1e21_V_per_m2": -13.3, "asymmetry": 0.78, "isotope": "17O", "quadrupole_coupling_size_MHz": 8.23, "highest_NQR_line_MHz": 2.26}, "O5": {"Vzz_1e21_V_per_m2": -11.8, "asymmetry": 0.67, "isotope": "17O", "quadrupole_coupling_size_MHz": 7.29, "highest_NQR_line_MHz": 2.04}, "N1": {"Vzz_1e21_V_per_m2": -5.04, "asymmetry": 0.65, "Vzz_axis": "at 50° to its shortest bond (to C)", "isotope": "14N", "quadrupole_coupling_size_MHz": 2.49, "highest_NQR_line_MHz": 2.27}, "N2": {"Vzz_1e21_V_per_m2": -6.15, "asymmetry": 0.44, "Vzz_axis": "at 89° to the line to its nearest atom, an H", "isotope": "14N", "quadrupole_coupling_size_MHz": 3.04, "highest_NQR_line_MHz": 2.62}, "N3": {"Vzz_1e21_V_per_m2": -4.95, "asymmetry": 0.42, "Vzz_axis": "at 90° to the line to its nearest atom, an H", "isotope": "14N", "quadrupole_coupling_size_MHz": 2.45, "highest_NQR_line_MHz": 2.09}, "N4": {"Vzz_1e21_V_per_m2": -7.06, "asymmetry": 0.14, "Vzz_axis": "at 89° to its shortest bond (to C)", "isotope": "14N", "quadrupole_coupling_size_MHz": 3.49, "highest_NQR_line_MHz": 2.74}, "H1": {"Vzz_1e21_V_per_m2": 2.74, "asymmetry": 0.1, "isotope": "2H", "quadrupole_coupling_size_MHz": 0.19, "highest_NQR_line_MHz": 0.147}, "H2": {"Vzz_1e21_V_per_m2": 2.82, "asymmetry": 0.2, "isotope": "2H", "quadrupole_coupling_size_MHz": 0.195, "highest_NQR_line_MHz": 0.156}, "H3": {"Vzz_1e21_V_per_m2": 3.05, "asymmetry": 0.14, "isotope": "2H", "quadrupole_coupling_size_MHz": 0.211, "highest_NQR_line_MHz": 0.165}, "H4": {"Vzz_1e21_V_per_m2": 2.88, "asymmetry": 0.06, "isotope": "2H", "quadrupole_coupling_size_MHz": 0.199, "highest_NQR_line_MHz": 0.152}, "H5": {"Vzz_1e21_V_per_m2": 3.8, "asymmetry": 0.1, "isotope": "2H", "quadrupole_coupling_size_MHz": 0.263, "highest_NQR_line_MHz": 0.204}, "H6": {"Vzz_1e21_V_per_m2": 2.9, "asymmetry": 0.06, "isotope": "2H", "quadrupole_coupling_size_MHz": 0.201, "highest_NQR_line_MHz": 0.153}, "H7": {"Vzz_1e21_V_per_m2": 2.87, "asymmetry": 0.05, "isotope": "2H", "quadrupole_coupling_size_MHz": 0.198, "highest_NQR_line_MHz": 0.151}, "H8": {"Vzz_1e21_V_per_m2": 2.98, "asymmetry": 0.14, "isotope": "2H", "quadrupole_coupling_size_MHz": 0.206, "highest_NQR_line_MHz": 0.162}, "H9": {"Vzz_1e21_V_per_m2": 2.73, "asymmetry": 0.09, "isotope": "2H", "quadrupole_coupling_size_MHz": 0.189, "highest_NQR_line_MHz": 0.146}, "H10": {"Vzz_1e21_V_per_m2": 2.96, "asymmetry": 0.05, "isotope": "2H", "quadrupole_coupling_size_MHz": 0.204, "highest_NQR_line_MHz": 0.156}, "H11": {"Vzz_1e21_V_per_m2": 2.58, "asymmetry": 0.09, "isotope": "2H", "quadrupole_coupling_size_MHz": 0.178, "highest_NQR_line_MHz": 0.138}, "H12": {"Vzz_1e21_V_per_m2": 2.68, "asymmetry": 0.11, "isotope": "2H", "quadrupole_coupling_size_MHz": 0.185, "highest_NQR_line_MHz": 0.144}, "F": {"Vzz_1e21_V_per_m2": 28.7, "asymmetry": 0.07}}}, "structure": {"cell": {"a": 7.39, "b": 8.153, "c": 12.168, "alpha": 87.89, "beta": 89.06, "gamma": 67.35}, "sites": [["Cd", "1a", 0, 0, 0], ["C", "2i", 0.1043, 0.0439, 0.2488], ["C", "2i", 0.178, 0.2562, 0.5767], ["C", "2i", 0.1827, 0.7624, 0.2309], ["C", "2i", 0.2228, 0.4251, 0.7308], ["C", "2i", 0.2234, 0.5923, 0.193], ["C", "2i", 0.2205, 0.7875, 0.3409], ["C", "2i", 0.2909, 0.0993, 0.6394], ["C", "2i", 0.2992, 0.6459, 0.4162], ["C", "2i", 0.3029, 0.4511, 0.2678], ["C", "2i", 0.3073, 0.2059, 0.9869], ["C", "2i", 0.3399, 0.4777, 0.3771], ["C", "2i", 0.362, 0.1069, 0.7397], ["C", "2i", 0.4115, 0.266, 0.8933], ["O", "2i", 0.1091, 0.2581, 0.4842], ["O", "2i", 0.1485, 0.1935, 0.9647], ["O", "2i", 0.1906, 0.5707, 0.7686], ["O", "2i", 0.276, 0.7597, 0.9337], ["O", "2i", 0.3938, 0.1749, 0.0778], ["N", "2i", 0.1109, 0.9263, 0.1757], ["N", "2i", 0.1529, 0.4105, 0.6287], ["N", "2i", 0.1665, 0.9685, 0.349], ["N", "2i", 0.3313, 0.2664, 0.7844], ["H", "2i", 0.0542, 0.1855, 0.2328], ["H", "2i", 0.0662, 0.5284, 0.59], ["H", "2i", 0.1664, 0.0413, 0.4157], ["H", "2i", 0.1938, 0.5733, 0.1086], ["H", "2i", 0.2596, 0.6931, 0.8727], ["H", "2i", 0.3226, 0.6659, 0.5014], ["H", "2i", 0.3354, 0.3178, 0.2407], ["H", "2i", 0.399, 0.7796, 0.922], ["H", "2i", 0.4053, 0.399, 0.908], ["H", "2i", 0.3999, 0.363, 0.4324], ["H", "2i", 0.4478, -0.0101, 0.7891], ["H", "2i", 0.4354, 0.8245, 0.1066], ["F", "2i", 0.3234, 0.9425, 0.594]], "relaxed_in": "r²SCAN+rVV10", "starting_structure": "a measured one from the Crystallography Open Database"}, "ground_state": {"method": "r²SCAN+rVV10", "program": "dft", "energy_above_hull_meV_per_atom": 199, "magnetic_order": "none"}, "notes_on_the_results": {"notes": ["By Löwdin's projections, N1's p orbital along the axis of Vzz holds 1.55 electrons, and the two across it 1.23 each on average; N2's p orbital along the axis of Vzz holds 1.55 electrons, and the two across it 1.25 each on average; N4's p orbital along the axis of Vzz holds 1.51 electrons, and the two across it 1.19 each on average. These counts move charge from anions to cations, so they compare only between sites with like neighbours, and to about 0.03 electron. In our tests such counts followed large changes of a gradient, but not always those of about 10%.", "Where the asymmetry is near 1, Vzz's sign and axis say little."]}, "run_times": {"this_property": ["r²SCAN+rVV10 single point with electric field gradients (71 atoms, 75 k-points): 68 s on 16 vCPUs (Intel Xeon).", "r²SCAN+rVV10 single point (71 atoms, 75 k-points): 1.8 min on 16 vCPUs (Intel Xeon).", "Together these used 47 vCPU-minutes."]}}